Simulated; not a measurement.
{"formula": "K2HgNpS4", "space_group": "P2/m", "property": "refractive index and optical absorption", "method": {"name": "r²SCAN+rVV10 by independent particles, moved to HSE06's gap, without excitons, local fields, phonons or spin–orbit coupling", "program": "dft", "known_error": "We have no test on magnets, and in our tests on 54 other crystals with direct gaps over 1.2 eV, it missed the refractive index measured below the gap by 3% on average."}, "notes": ["In a magnet one shift for all transitions is crude, and those within an ion's own shell, which colour many such crystals, are missing. With Np, spin–orbit coupling could lower the edge by anything from almost nothing to about 1.2 eV, and no value from this spectrum is corrected for that. If p, d or f levels of Hg and Np form a band edge, spin–orbit coupling mixes them, which can brighten a weak or forbidden transition, though not one that parity forbids, and can shrink the spread between polarisations. r²SCAN+rVV10 misplaces the f levels of Np, so the transitions from or to them are unreliable.", "Spin–orbit coupling, which is left out, splits a partly filled f shell, and may change the gap and this spectrum markedly.", "The onsets share the error of HSE06's gap. We have no test on such magnets, and in our tests on four magnetic dioxides of actinides HSE06 missed the measured gap by 0.3 eV on average.", "Coordinates of k are in the reciprocal axes of the conventional cell.", "The remaining notes are on the crystal's structure and ground state.", "A partly filled 5f shell has several states in r²SCAN, and a calculation can end in one that is up to 0.1 eV per atom above the lowest, with another gap and another ranking of the magnetic orders.", "The ground state's moments on neptunium are the spins alone, without the orbital moments that spin–orbit coupling brings. The real moments on neptunium, and their order, may be quite different, or they may vanish.", "r²SCAN puts the filled 5f levels of neptunium too high and the empty ones too low, so the real gap may be much wider than r²SCAN's.", "r²SCAN+rVV10 can choose the wrong magnetic order, or give one to a crystal that really has none."], "caution": "Some of these results are doubtful; see the notes after them.", "values": {"refractive_index_at_long_wavelengths": 2.37, "electronic_permittivity": 5.6, "refractive_index_at_589_nm": 2.53, "refractive_index_at_589_nm_by_polarisation": {"at 7° from c": 2.32, "nearly perpendicular to the bc plane": 2.48, "along b": 2.77}, "birefringence_at_long_wavelengths": 0.268, "birefringence_at_589_nm": 0.446, "abbe_number": null, "onset_of_direct_absorption_at_1_per_μm_eV": 2.0, "onset_above_band_gap_eV": 0.39, "onset_of_direct_absorption_at_10_per_μm_eV": 3.04, "direct_absorption_at_589_nm_per_μm": 4.8, "efficiency_of_an_ideal_solar_cell_0.5_μm_thick_by_direct_absorption_percent": 17.1}, "structure": {"cell": {"a": 7.036, "b": 4.02, "c": 7.715, "beta": 110.08}, "sites": [["K", "1a", 0, 0, 0], ["K", "1e", 0.5, 0.5, 0], ["Hg", "1f", 0, 0.5, 0.5], ["Np", "1g", 0.5, 0, 0.5], ["S", "2m", 0.2379, 0, 0.6923], ["S", "2n", 0.2872, 0.5, 0.2836]], "relaxed_in": "r²SCAN+rVV10", "starting_structure": "a calculated one from the Alexandria database"}, "ground_state": {"method": "r²SCAN+rVV10", "program": "dft", "energy_above_hull_meV_per_atom": 55, "magnetic_order": "ferromagnetic", "kind_of_order_is_decided_in_this_method": false}, "notes_on_the_results": {"notes": ["Every transition is moved up by 0.95 eV, which makes the least direct gap 1.99 eV, as in HSE06. The band gap in HSE06 is 1.60 eV, and without phonons nothing is absorbed between the two.", "The transition across r²SCAN+rVV10's least direct gap, at the zone-boundary point k = (0.5, 0, 0), is forbidden or nearly so: its Kane energy 2|p|²/m is under 0.01 eV. The first transition at that point whose mean Kane energy is 1 eV or more lies 2.95 eV higher.", "Some polarisation reaches 1 per μm at 1.99 eV, and at 2.32 eV all of them do, a spread of 0.33 eV. The first polarisation lies at 3° from a and the last nearly perpendicular to the ab plane, 90° apart.", "Up to 9 eV, the mean ε₂, smoothed by 0.1 eV, has peaks of 6.5 at 4.7 eV, 6.4 at 5.5 eV and 5.1 at 6.3 eV.", "Light of 589 nm lies above the direct gap, so the index there is the real part of a complex one, which we haven't tested and which can change fast with the wavelength. The mean index rises by 0.0090 from 656 to 486 nm, for an Abbe number of 169.2, which doesn't count, since the crystal absorbs at or near those wavelengths.", "Sunlight (AM1.5G) offers 25.3 mA/cm² above the band gap of 1.60 eV, of which a film 500 nm thick on a mirror, with no reflection at its front, absorbs 14.4 by direct transitions. With only the radiative loss of a perfect absorber with that gap, a film's efficiency would be 17.1%. With so indirect a gap a real film also absorbs with a phonon's help, as silicon does, and could be far more efficient.", "The remaining notes are on the crystal's structure and ground state.", "The magnetic order is undecided, since the lowest states are too close to rank with confidence."]}, "run_times": {"this_property": ["HSE06 single point with band energies, 2 runs (8 atoms, 45 k-points, bands at 14 k-points, spin-polarised): 2.4 to 6.1 min each on 16 vCPUs.", "PBEsol+U single point, 3 runs (8 atoms, 12 k-points, spin-polarised): 6 to 28 s each on 4 vCPUs (Intel Xeon), summing to 59 s.", "PBEsol+U search for the lowest filling of the orbitals (8 atoms, 12 k-points, spin-polarised, light settings): 1.9 min on 4 vCPUs (Intel Xeon).", "r²SCAN+rVV10 single point with independent-particle optics, 2 runs (8 atoms, 240 k-points, spin-polarised): 4.0 min (1 k-point for the optics, 25 empty bands) and 8.5 min (50 empty bands, k·p interpolation between the k-points) on 16 vCPUs (Intel Xeon).", "Together these used 5.8 vCPU-hours."]}}